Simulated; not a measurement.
{"formula": "Ga3V8Mo4S24", "space_group": "P1", "property": "refractive index and optical absorption", "method": {"name": "r²SCAN by independent particles, moved to HSE06's gap, without excitons, local fields, phonons or spin–orbit coupling", "program": "dft", "known_error": "We have no test on magnets, and in our tests on 54 other crystals with direct gaps over 1.2 eV, it missed the refractive index measured below the gap by 3% on average."}, "notes": ["HSE06 can open a false gap in a magnetic chalcogenide, pnictide or intermetallic compound of V, Cr, Fe, Co or Ni that is really a metal, or make a real gap far too wide: in one of our tests three times the measured one.", "The onsets share the error of HSE06's gap. In our tests on 44 magnetic insulators of 3d metals, HSE06 missed the measured gap, mostly an edge of absorption, by 0.7 eV on average, and was usually too wide.", "Coordinates of k are in the reciprocal axes of the conventional cell.", "The remaining notes are on the crystal's structure and ground state.", "r²SCAN can choose the wrong magnetic order, or give one to a crystal that really has none."], "caution": "Some of these results are doubtful; see the notes after them.", "values": {"refractive_index_at_long_wavelengths": 3.29, "electronic_permittivity": 10.8, "refractive_index_at_589_nm": 3.88, "refractive_index_at_589_nm_by_polarisation": {"at 17° from c": 3.66, "nearly perpendicular to the bc plane": 3.91, "at 41° from b": 4.07}, "birefringence_at_long_wavelengths": 0.078, "birefringence_at_589_nm": 0.412, "abbe_number": null, "onset_of_direct_absorption_at_1_per_μm_eV": 1.27, "onset_above_band_gap_eV": 0.11, "onset_of_direct_absorption_at_10_per_μm_eV": 1.92, "direct_absorption_at_589_nm_per_μm": 15, "efficiency_of_an_ideal_solar_cell_0.5_μm_thick_by_direct_absorption_percent": 26.9}, "structure": {"cell": {"a": 6.846, "b": 9.728, "c": 11.918, "alpha": 113.5, "beta": 106.23, "gamma": 91.01}, "sites": [["Ga", "1a", 0, 0, 0], ["Ga", "1a", 0.3337, 0.33, 0.6655], ["Ga", "1a", 0.6653, 0.6653, 0.3324], ["V", "1a", 0.0733, 0.4641, 0.1417], ["V", "1a", 0.1182, 0.9339, 0.6667], ["V", "1a", 0.2525, 0.6462, 0.5206], ["V", "1a", 0.4534, 0.2721, 0.3315], ["V", "1a", 0.5974, 0.9874, 0.1895], ["V", "1a", 0.7406, 0.129, 0.4748], ["V", "1a", 0.7872, 0.6066, 0.9986], ["V", "1a", 0.932, 0.3221, 0.8559], ["Mo", "1a", 0.1897, 0.5943, 0.9984], ["Mo", "1a", 0.3968, 0.7967, 0.8008], ["Mo", "1a", 0.5328, 0.93, 0.6686], ["Mo", "1a", 0.8559, 0.2586, 0.3312], ["S", "1a", 0.0596, 0.1932, 0.6654], ["S", "1a", 0.0623, 0.6985, 0.6624], ["S", "1a", 0.0704, 0.7108, 0.1753], ["S", "1a", 0.0826, 0.2217, 0.1807], ["S", "1a", 0.234, 0.3697, 0.4829], ["S", "1a", 0.2378, 0.8696, 0.4934], ["S", "1a", 0.2486, 0.3588, 0.9993], ["S", "1a", 0.264, 0.8597, 0.999], ["S", "1a", 0.3909, 0.527, 0.3316], ["S", "1a", 0.4089, 0.0511, 0.8401], ["S", "1a", 0.4132, 0.037, 0.3321], ["S", "1a", 0.4162, 0.5541, 0.8459], ["S", "1a", 0.5602, 0.2, 0.1545], ["S", "1a", 0.5671, 0.7066, 0.1501], ["S", "1a", 0.5849, 0.692, 0.6606], ["S", "1a", 0.6013, 0.1927, 0.666], ["S", "1a", 0.7245, 0.8616, 0.998], ["S", "1a", 0.7366, 0.3752, 0.5079], ["S", "1a", 0.7469, 0.3717, 0.9985], ["S", "1a", 0.7526, 0.8881, 0.5138], ["S", "1a", 0.8934, 0.5349, 0.8216], ["S", "1a", 0.9052, 0.0422, 0.8186], ["S", "1a", 0.9148, 0.0226, 0.3318], ["S", "1a", 0.9282, 0.5235, 0.3305]], "relaxed_in": "r²SCAN", "starting_structure": "a calculated one from the Materials Project"}, "ground_state": {"method": "r²SCAN", "program": "dft", "energy_above_hull_meV_per_atom": 25, "magnetic_order": "ferrimagnetic", "kind_of_order_is_decided_in_this_method": false}, "notes_on_the_results": {"notes": ["Every transition is moved up by 0.82 eV, which makes the least direct gap 1.27 eV, as in HSE06. The band gap in HSE06 is 1.16 eV, and without a phonon or the flip of a spin nothing is absorbed between the two.", "The transition across r²SCAN's least direct gap, at a point near k = (0.38, 0.22, −0.33), is forbidden or nearly so: its Kane energy 2|p|²/m is under 0.01 eV. The first transition at that point whose mean Kane energy is 1 eV or more lies 1.89 eV higher.", "The polarisations' onsets lie close together: their spread, from where one reaches 1 per μm to where all do, is 0.04 eV.", "Up to 8 eV, the mean ε₂, smoothed by 0.1 eV, has a peak of 11 at 4.2 eV.", "Light of 589 nm lies above the direct gap, so the index there is the real part of a complex one, which we haven't tested and which can change fast with the wavelength. The mean index doesn't rise from 656 nm to 486, where it is 3.86 and 3.31, so it has no Abbe number.", "Sunlight (AM1.5G) offers 41.9 mA/cm² above the band gap of 1.16 eV, of which a film 500 nm thick on a mirror, with no reflection at its front, absorbs 33.9 by direct transitions. With only the radiative loss of a perfect absorber with that gap, a film's efficiency would be 26.9%. That is as uncertain as the absorption near the edge.", "The shift exceeds the gap that it corrects, so the strength of the absorption near the edge is uncertain. Where that absorption is strong, the index is uncertain too, even at long wavelengths. In a magnet one shift for all transitions is crude, and those within an ion's own shell, which colour many such crystals, are missing.", "The remaining notes are on the crystal's structure and ground state.", "The magnetic order is undecided, since the lowest states are too close to rank with confidence.", "Without a U, the gap in r²SCAN of a compound with moments on an open d shell can be several times too narrow."]}, "run_times": {"this_property": ["HSE06 single point with band energies (39 atoms, 12 k-points, bands at 7 k-points, spin-polarised): 3.5 min on 32 vCPUs (AMD EPYC).", "r²SCAN single point with independent-particle optics (39 atoms, 96 k-points, 372 bands, k·p interpolation between the k-points, spin-polarised): 11 min on 16 vCPUs (AMD EPYC).", "r²SCAN single point with independent-particle optics (39 atoms, 96 k-points, 1 k-point for the optics, 106 empty bands, spin-polarised): 11 min on 16 vCPUs (AMD EPYC).", "Together these used 7.7 vCPU-hours."]}}